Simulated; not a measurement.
{"formula": "Ge2Se3", "space_group": "R-3m", "property": "surface energy and work function", "of": {"face": "(0 1 -1 5)", "termination": "half a plane of Ge2Se, with Se at 0.24 Å beneath it as cut"}, "method": {"name": "r²SCAN+rVV10 on a slab", "program": "dft", "known_error": "In our r²SCAN tests, work functions were 0.2 eV too low on average and up to 0.7 (37 faces of 16 crystals), and five elements' mean surface energies within 21% of measurement; compounds' are untested."}, "notes": ["The surface stress is rough: in our test on one face of a metal, it went from 0.8 to 1.9 N/m with the mesh and the thickness.", "Layers, chains or molecules can stay where the learned potential left them, with forces under the limit, so the outer atoms' moves are unsure.", "The cut leaves half of one plane on each side, and a face that ends in a whole plane can have very different values.", "The cut breaks 12.6 Ge–Se (2.57 to 2.75 Å) bonds per nm², for the two new faces together.", "The slab is bare and stoichiometric. A learned potential (PET-OMat) chose its cut and starting positions, from which r²SCAN+rVV10 relaxed it. A reconstruction may have been missed, and no other thickness was tried."], "structure": {"cell": {"a": 3.715, "c": 27.766}, "sites": [["Ge", "6c", 0, 0, 0.3951], ["Se", "3a", 0, 0, 0], ["Se", "6c", 0, 0, 0.2208]], "relaxed_in": "r²SCAN+rVV10", "starting_structure": "a calculated one from the Alexandria database", "slab": {"atoms": 60, "thickness_A": 16.7, "surface_cell": {"a": 3.72, "b": 21.39, "gamma": 90.0}}}, "values": {"surface_energy_J_per_m2": 0.41, "work_function_eV": 5.08, "tensile_surface_stress_averaged_over_directions_N_per_m": 0.9, "outer_atoms_move_out_from_slab_middle_A": {"Ge": {"least": -0.19, "greatest": -0.04}, "Se": 0.51}}, "ground_state": {"method": "r²SCAN+rVV10", "program": "dft", "energy_above_hull_meV_per_atom": 75, "magnetic_order": "none"}, "notes_on_the_results": {"notes": ["Another cut of this face gives 0.35 J/m²."]}, "run_times": {"this_property": ["The learned potential PET-OMat, first guess at the structure, which DFT may not use (5 atoms): 13 s on 4 vCPUs (AMD EPYC).", "The learned potential PET-OMat, screening and relaxations of candidate slabs, 3 runs (at most 112 atoms): from 73 s (1 face) to 2.8 min (13 faces) on 16 vCPUs (AMD EPYC), summing to 5.5 min.", "r²SCAN+rVV10 relaxation in a fixed cell (10 atoms, 100 k-points, cell with vacuum, 9 steps): 25 s on 4 vCPUs (Intel Xeon 6975P-C).", "r²SCAN+rVV10 single point, 2 runs: 13 s (10 atoms, 225 k-points, cell with vacuum) and 27 s (5 atoms, 1,800 k-points) on 4 vCPUs (Intel Xeon 6975P-C).", "r²SCAN+rVV10 relaxation in a fixed cell, 3 runs (cell with vacuum): from 69 s (30 atoms, 40 k-points, 6 steps) to 3.8 min (60 atoms, 20 k-points, 9 steps) on 16 vCPUs (AMD EPYC), summing to 6.5 min.", "r²SCAN+rVV10 single point, 5 runs: from 33 s (5 atoms, 1,980 k-points) to 1.7 min (60 atoms, 45 k-points, cell with vacuum) on 16 vCPUs (AMD EPYC), summing to 5.1 min.", "r²SCAN+rVV10 single point (5 atoms, 1,800 k-points): 58 s on 4 vCPUs (AMD EPYC).", "Together these used 4.7 vCPU-hours.", "These runs were for 4 cuts of its faces together."]}}